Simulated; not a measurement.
{"formula": "RbCrSe2", "space_group": "R-3m", "property": "band gap", "method": {"name": "HSE06, without phonons or spin–orbit coupling", "program": "dft", "known_error": "In our tests on 44 magnetic insulators of 3d metals, HSE06 missed the measured gap, mostly an edge of absorption, by 0.7 eV on average, and was usually too wide."}, "notes": ["The least direct gap is taken within one spin.", "HSE06's band edges were sought on its k-mesh, at points where the ground state's bands lie at or near their edges, and where its own levels pointed to a narrower gap. So a place that symmetry doesn't fix is usually taken from those bands, and is only rough.", "HSE06 can open a false gap in a magnetic chalcogenide, pnictide or intermetallic compound of V, Cr, Fe, Co or Ni that is really a metal, or make a real gap far too wide: in one of our tests three times the measured one.", "Coordinates of k are in the reciprocal axes of the conventional cell.", "The remaining notes are on the crystal's structure and ground state.", "r²SCAN+rVV10 can choose the wrong magnetic order, or give one to a crystal that really has none."], "caution": "The crystal's structure or ground state is in some doubt; see the notes after the results.", "values": {"band_gap_eV": 1.65, "gap_type": "indirect", "valence_top_at": "Γ", "conduction_bottom_at": "near k = (0.24, 0, 0.81)", "least_direct_gap_eV": 2.13, "least_direct_gap_at": "near k = (0.21, 0.02, 0.74)"}, "structure": {"cell": {"a": 3.837, "c": 22.955}, "sites": [["Rb", "3a", 0, 0, 0], ["Cr", "3b", 0, 0, 0.5], ["Se", "6c", 0, 0, 0.2244]], "relaxed_in": "r²SCAN+rVV10", "starting_structure": "a calculated one from the Alexandria database"}, "ground_state": {"method": "r²SCAN+rVV10", "program": "dft", "energy_above_hull_meV_per_atom": 0, "band_gap_eV": 1.27, "magnetic_order": "ferromagnetic", "kind_of_order_is_decided_in_this_method": false}, "notes_on_the_results": {"notes": ["Both edges belong to the majority spin.", "The remaining notes are on the crystal's structure and ground state.", "Only estimates put some other structures of this formula higher, so one may still be lower. They rest partly on a stored DFT result in the DFT code's r²SCAN, shifted by a fit to the scale of the DFT code's r²SCAN+rVV10, and partly on a structure that a learned potential relaxed, and DFT didn't.", "The magnetic order is undecided, since the lowest states are too close to rank with confidence.", "The gap depends on the order: in r²SCAN+rVV10 and on the same k-points, another state, with opposed spins and no net moment, has a gap that is 0.12 eV wider."]}, "run_times": {"this_property": ["HSE06 single point with band energies (4 atoms, 100 k-points, bands at 4 k-points, spin-polarised): 17 s on 16 vCPUs (Intel Xeon).", "PBEsol+U single point (4 atoms, 32 k-points, spin-polarised): 5 s on 4 vCPUs (Intel Xeon).", "HSE06 single point (4 atoms, 100 k-points, spin-polarised): 7 s on 16 vCPUs (Intel Xeon).", "Together these used 6.7 vCPU-minutes."]}}